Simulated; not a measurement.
{"formula": "Nd2Co2Al", "space_group": "Immm", "property": "plasma frequency and Fermi velocity", "method": {"name": "r²SCAN", "program": "Our DFT code and BoltzTraP2 26.3.1", "known_error": "In our tests on 28 metals, its plasma frequencies missed the measured ones by 13% in the median and were mostly too high, most of all in the magnets Fe and FeSn, at 1.7 and 2.6 times the measured."}, "notes": ["BoltzTraP2 interpolated the bands from 903 irreducible k-points. The sums over the Fermi surface are at 300 K, without spin–orbit coupling. The plasma frequency is Drude's, unscreened. All electrons are taken to have one mean free path λ, which isn't calculated. Correlations that make electrons heavier are left out.", "These are the figures of the magnetic order that is given, and can change much with that order.", "The remaining notes are on the crystal's structure and ground state.", "Nd is calculated as trivalent, with its 4f electrons held in the core, so their moment and levels are left out. Its PAW file is pslibrary's, regenerated with an added f projector that was set by agreement with VASP.", "r²SCAN puts the magnetic metals Cr, Fe and Co too low in energy beside many of their compounds, so one that has been made can seem unstable, most of all where that element is among its competing phases.", "r²SCAN can give a metal moments that are too large, or that the real one lacks, and can choose the wrong order."], "values": {"plasma_frequency_eV": 3.31, "rms_fermi_velocity_1e5_m_per_s": 3.96, "resistivity_times_mean_free_path_1e-16_ohm_m2": 19.4, "lowest_plasma_frequency_eV": 2.63, "highest_plasma_frequency_eV": 3.87, "resistivity_times_mean_free_path_along_best_axis_1e-16_ohm_m2": 14.3, "resistivity_times_mean_free_path_along_worst_axis_1e-16_ohm_m2": 29.3, "spin_polarisation_of_current_percent": 35}, "structure": {"cell": {"a": 4.292, "b": 5.156, "c": 9.285}, "sites": [["Nd", "4i", 0, 0, 0.3069], ["Co", "4g", 0, 0.2666, 0], ["Al", "2b", 0, 0.5, 0.5]], "relaxed_in": "r²SCAN", "starting_structure": "a calculated one from the Materials Project"}, "ground_state": {"method": "r²SCAN", "program": "our DFT code", "energy_above_hull_meV_per_atom": 76, "magnetic_order_without_4f_moments": "ferromagnetic"}, "repeats": [{"of": "a sum over the Fermi surface", "report": ["Fermi surface at 300 K, on the structure that our DFT code relaxed, by BoltzTraP2 on VASP's bands in r²SCAN without spin–orbit coupling.", "The plasma frequency is 3.79 eV along a, 3.25 along b and 2.58 along c, with a root mean square of 3.25. The root-mean-square velocity is 3.89 × 10⁵ m/s.", "With one mean free path for all electrons, the resistivity times that path is 14.7 × 10⁻¹⁶ Ω m² along a, 20.6 along b and 30.0 along c, with a harmonic mean of 20.0.", "The mean plasma frequency is 2.68 eV for the majority spin and 1.83 eV for the minority spin, which add in squares. In this sum the two have 0.26 and 0.29 states per eV and atom, with root-mean-square velocities of 4.69 and 3.01 × 10⁵ m/s. With one relaxation time, the current's spin polarisation is 36%, in favour of the majority spin.", "Each run chooses its own uniform k-mesh, which here has 2,025 points, so part of any difference from another run may be the mesh's.", "The f projector that our DFT code uses for Nd was set by agreement with VASP, so the two codes aren't wholly independent here."], "run_times": {"this_calculation": ["BoltzTraP2, band interpolation and Boltzmann transport, 2 runs (5 atoms, 10 bands): 7 s (132 irreducible k-points) and 8 s (320 irreducible k-points) on 4 vCPUs (Intel Xeon)."]}}], "notes_on_the_results": {"notes": ["The plasma frequency is 3.87 eV along a, 3.33 along b and 2.63 along c, with a root mean square of 3.31.", "The resistivity times λ is 14.3 × 10⁻¹⁶ Ω m² along a, 19.8 along b and 29.3 along c, with a harmonic mean of 19.4.", "The mean plasma frequency is 2.73 eV for the majority spin and 1.88 eV for the minority spin, which add in squares. In these sums the two spins have 0.25 and 0.30 states per eV and atom, with root-mean-square velocities of 4.84 and 3.05 × 10⁵ m/s. With one relaxation time, the current's spin polarisation is 35%, in favour of the majority spin."]}, "run_times": {"this_property": ["Our DFT code, r²SCAN single point with band energies, 5 runs (5 atoms, 864 k-points, spin-polarised): from 12 s (bands at 320 k-points) to 26 s (bands at 903 k-points) on 16 vCPUs (AMD EPYC), summing to 86 s.", "BoltzTraP2, band interpolation and Boltzmann transport, 3 runs (5 atoms, 10 bands): from 8 s (132 irreducible k-points) to 9 s (903 irreducible k-points) on 4 vCPUs (AMD EPYC), summing to 26 s.", "Together these used 25 vCPU-minutes."]}}